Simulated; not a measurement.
{"formula": "SrLaZnGa", "space_group": "F-43m", "property": "optical response and colour of a metal", "method": {"name": "r²SCAN", "program": "dft", "known_error": "In our tests on 21 metals, its reflectance near 633 nm missed the measured one by 4 percentage points in the median, but by 19 to 28 in copper, TiN and AuAl₂, and in an earlier test by 38 in VN."}, "notes": ["The spectrum is that of independent particles, without local fields or spin–orbit coupling. The free electrons' damping isn't calculated, but taken as 0.1 eV. The transitions between bands are smeared by 0.1 eV, and their lifetimes, which would smooth peaks and dips, are left out.", "A reflectance is a flat surface's at normal incidence, and the colour is that of its mirror reflection in daylight. They and ε are means over polarisations. The film is free-standing and has that mean ε, and the sunlight is AM1.5G. The sphere is far smaller than the wavelength, and a value for a range is a mean over photon energy.", "r²SCAN misplaces the f levels of La, so the transitions from or to them are unreliable.", "The lowest plasmon is taken as the first energy at which ε₁ rises through zero with an ε₂ under 2, or under 5 if that zero is sharp. The strongest peak of energy loss can lie far higher. Over 8 eV ε₁ often grazes zero, so the plasmon can be many eV wide, and another zero could have counted. Its energy hasn't been tested against measurement."], "values": {"unscreened_plasma_energy_of_free_electrons_eV": 3.13, "lowest_plasmon_eV": 10.97, "interband_onset_eV": null, "reflectance_percent": {"450 nm": 67, "550 nm": 67, "633 nm": 63, "650 nm": 61}, "permittivity_at_633_nm": {"ε1": -6.1, "ε2": 28}, "interband_ε2": {"0.5 eV": 59, "0.75 eV": 53, "1 eV": 26, "1.25 eV": 18, "1.5 eV": 23, "2 eV": 27, "3 eV": 5.0, "5 eV": 5.0}, "plasmonic_quality_−ε1/ε2_at_633_nm": 0.22, "colour_CIELAB": {"L*": 86, "a*": -4, "b*": 0, "C*": 4}, "sunlight_absorbed_by_an_opaque_piece_percent": 38, "daylight_through_a_10_nm_film_percent": 21, "absorption_of_a_small_sphere_in_water_um2_per_um3": {"400 to 700 nm": 23, "700 to 1350 nm": 5.9}, "mean_interband_ε2_from_800_to_2500_nm": 35}, "structure": {"cell": {"a": 7.635}, "sites": [["Sr", "4a", 0, 0, 0], ["La", "4b", 0.5, 0.5, 0.5], ["Zn", "4c", 0.25, 0.25, 0.25], ["Ga", "4d", 0.75, 0.75, 0.75]], "relaxed_in": "r²SCAN", "starting_structure": "a calculated one from the Alexandria database"}, "ground_state": {"method": "r²SCAN", "program": "dft", "energy_above_hull_meV_per_atom": 75, "magnetic_order": "none"}, "notes_on_the_results": {"notes": ["The mean ε₁ first rises through zero at 0.50 eV, but with an ε₂ of 66 that is too damped to count as a plasmon. The lowest zero that is sharp, or has little loss, is the plasmon at 10.97 eV.", "Up to 8 eV, the mean ε₂ of the transitions between bands has local peaks of 28 at 1.9 eV, 8.0 at 3.5 eV and 2.2 at 7.3 eV. It is already over 1 at 0.3 eV, the lowest energy that is looked at, so no onset is given. A clear window, in which it stays under 1 just above the plasmon, is looked for only where the plasmon lies under 5 eV.", "Between 0.5 and 5 eV, a small sphere of it in water absorbs with its most prominent peak at 3.12 eV, where its cross-section for each volume is 73 μm² per μm³ and ε is −3.2 + 4.5i. The sphere's plasmon needs ε₁ near −3.5 and a small ε₂."]}, "run_times": {"this_property": ["r²SCAN single point with independent-particle optics (4 atoms, 8×8×8 k-mesh, 72 bands, k·p interpolation between the k-points): 25 s on 4 vCPUs (AMD EPYC)."]}}